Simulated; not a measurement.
{"formula": "La2PdSi3", "space_group": "Fmmm", "property": "optical response and colour of a metal", "method": {"name": "r²SCAN", "program": "dft", "known_error": "In our tests on 21 metals, its reflectance near 633 nm missed the measured one by 4 percentage points in the median, but by 19 to 28 in copper, TiN and AuAl₂, and in an earlier test by 38 in VN."}, "notes": ["The spectrum is that of independent particles, without local fields or spin–orbit coupling. The free electrons' damping isn't calculated, but taken as 0.1 eV. The transitions between bands are smeared by 0.1 eV, and their lifetimes, which would smooth peaks and dips, are left out.", "A reflectance is a flat surface's at normal incidence, and the colour is that of its mirror reflection in daylight. They and ε are means over polarisations. The film is free-standing and has that mean ε, and the sunlight is AM1.5G. The sphere is far smaller than the wavelength, and a value for a range is a mean over photon energy. The dip is the lowest clear local minimum from 390 to 750 nm, and its place is only rough.", "r²SCAN misplaces the f levels of La, so the transitions from or to them are unreliable.", "The lowest plasmon is taken as the first energy at which ε₁ rises through zero with an ε₂ under 2, or under 5 if that zero is sharp. The strongest peak of energy loss can lie far higher. Over 8 eV ε₁ often grazes zero, so the plasmon can be many eV wide, and another zero could have counted. Its energy hasn't been tested against measurement."], "values": {"unscreened_plasma_energy_of_free_electrons_eV": 2.57, "least_unscreened_plasma_energy_over_polarisations_eV": 2.48, "polarisation_of_plasmon_and_onset": "none, as they are those of the mean ε", "lowest_plasmon_eV": 14.05, "interband_onset_eV": null, "reflectance_percent": {"450 nm": 43, "550 nm": 45, "633 nm": 47, "650 nm": 48}, "permittivity_at_633_nm": {"ε1": 4.5, "ε2": 18}, "dip_in_reflectance": {"wavelength_nm": 440, "reflectance_percent": 43}, "interband_ε2": {"0.5 eV": 23, "0.75 eV": 25, "1 eV": 18, "1.25 eV": 16, "1.5 eV": 19, "2 eV": 18, "3 eV": 14, "5 eV": 9.1}, "colour_CIELAB": {"L*": 73, "a*": 0, "b*": 2, "C*": 2}, "sunlight_absorbed_by_an_opaque_piece_percent": 52, "daylight_through_a_10_nm_film_percent": 28, "width_of_hyperbolic_range_eV": 0.0, "absorption_of_a_small_sphere_in_water_um2_per_um3": {"400 to 700 nm": 13, "700 to 1350 nm": 5.5}, "mean_interband_ε2_from_800_to_2500_nm": 20}, "structure": {"cell": {"a": 8.332, "b": 8.832, "c": 14.389}, "sites": [["La", "8f", 0.25, 0.25, 0.25], ["La", "8h", 0, 0.2463, 0], ["Pd", "8i", 0, 0, 0.333], ["Si", "8i", 0, 0, 0.165], ["Si", "16n", 0.2486, 0, 0.0828]], "relaxed_in": "r²SCAN", "starting_structure": "a calculated one from the Alexandria database"}, "ground_state": {"method": "r²SCAN", "program": "dft", "energy_above_hull_meV_per_atom": 0, "magnetic_order": "none"}, "notes_on_the_results": {"notes": ["The free electrons' plasma energy is 2.57 eV (2.5 along a, 2.5 along b and 2.7 along c). The mean ε₁ first rises through zero at 0.55 eV, but with an ε₂ of 28 that is too damped to count as a plasmon. The lowest zero that is sharp, or has little loss, is the plasmon at 14.05 eV.", "Up to 8 eV, the mean ε₂ of the transitions between bands has a local peak of 20 at 1.7 eV. It is already over 1 at 0.3 eV, the lowest energy that is looked at, so no onset is given. A clear window, in which it stays under 1 just above the plasmon, is looked for only where the plasmon lies under 5 eV.", "At 633 nm, by axis, ε is 0.19 + 25i along a, 7.0 + 8.8i along b and 6.3 + 22i along c. Depending on the polarisation, it reflects 57% along a, 34% along b and 51% along c, a contrast of 23 points.", "The absorption of a small sphere of it in water has no strong, clear peak between 0.5 and 5 eV, but rises to 51 μm² per μm³ by 5 eV. The sphere's plasmon needs ε₁ near −3.5 and a small ε₂.", "From 4.39 eV to 5.90 eV, ε₁ is negative for one polarisation and positive for another, and that is the widest of several such stretches. But to count as hyperbolic it has to be larger in size than ε₂ in both, and no such range is 0.05 eV wide. Within that stretch it comes nearest at 5.52 eV, where ε is −3.2 + 8.2i along a, 2.4 + 7.7i along b and −2.3 + 8.8i along c."]}, "run_times": {"this_property": ["r²SCAN single point with independent-particle optics (12 atoms, 243 k-points, 133 empty bands): 45 min on 4 vCPUs (AMD EPYC)."]}}